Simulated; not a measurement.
{"material": "amorphous Co₇₀Ga₂₀B₁₀", "nominal_atomic_percent": {"B": 10.0, "Co": 70.0, "Ga": 20.0}, "how_its_cells_were_made": "The learned potential PET-OMat-S 1.0 cooled 4 melts of about 100 atoms (starting temperature 2600 to 2700 K) at 71 to 75 K/ps, with its pressure corrected to DFT's, to 45% of their starting temperature, and then to 300 K in a few ps. VASP, in r²SCAN at one k-point, with collinear spin from a ferromagnetic start, then relaxed each glass's atoms and volume at 0 K. So fast a quench leaves more disorder than a real glass has, and the composition may really crystallise or unmix.", "cell": "Number 4 of 4. One cell's values scatter about the glass's.", "atoms_in_the_cell": {"B": 10, "Co": 70, "Ga": 20}, "structure": {"method": "A learned potential's quench, relaxed in r²SCAN by VASP.", "cubic_cell_side_angstrom": 10.348, "positions_angstrom": {"B": [[3.93, 8.99, 6.12], [0.82, 8.39, 6.08], [9.88, 1.82, 5.04], [8.32, 10.12, 10.01], [1.84, 10.29, 0.06], [1.36, 3.76, 3.54], [1.57, 6.63, 8.62], [0.04, 9.8, 6.91], [8.1, 1.67, 7.57], [9.06, 6.18, 1.19]], "Co": [[8.95, 1.59, 0.65], [0.18, 6.71, 10.27], [8.34, 5.47, 9.79], [8.49, 7.93, 10.08], [6.8, 8.91, 5.88], [2.47, 1.35, 1.58], [0.02, 8.1, 8.22], [10.03, 5.45, 8.18], [1.26, 3.72, 5.94], [10.29, 9.47, 10.28], [3.71, 5.92, 3.89], [7.8, 7.14, 7.97], [7.23, 2.87, 2.76], [2.18, 4.75, 8.29], [0.25, 4.25, 10.31], [4.93, 7.52, 5.31], [2.83, 4.15, 2.23], [1.31, 1.86, 4.07], [7.41, 6.62, 5.49], [6.26, 4.77, 8.94], [1.11, 6.48, 6.63], [3.92, 6.43, 8.97], [6.78, 5.31, 1.35], [8.0, 9.46, 8.07], [0.18, 9.95, 4.6], [0.06, 7.37, 4.27], [9.59, 0.8, 8.52], [2.13, 9.04, 1.55], [9.07, 1.25, 3.3], [4.59, 2.28, 1.08], [3.26, 3.78, 4.67], [2.46, 3.26, 0.0], [6.5, 9.25, 0.12], [4.01, 0.08, 7.47], [4.01, 8.18, 3.07], [8.81, 3.92, 1.42], [7.85, 4.98, 7.28], [1.49, 5.53, 4.41], [5.34, 2.53, 5.43], [5.42, 4.97, 5.3], [2.47, 7.74, 4.93], [9.18, 2.97, 6.53], [0.53, 2.78, 1.91], [10.16, 8.0, 1.98], [4.98, 2.57, 9.04], [5.66, 6.37, 7.26], [2.14, 9.89, 5.99], [8.56, 3.21, 9.07], [5.2, 4.13, 2.95], [9.75, 3.59, 4.0], [1.52, 10.09, 8.39], [7.1, 1.2, 9.23], [0.38, 0.27, 2.03], [6.15, 6.89, 9.97], [4.43, 6.3, 1.66], [8.74, 0.44, 6.09], [4.38, 10.29, 1.92], [6.78, 3.16, 0.3], [0.37, 5.3, 2.2], [2.87, 7.98, 7.47], [7.54, 7.45, 1.82], [2.05, 8.22, 9.76], [3.31, 5.85, 6.25], [0.8, 1.59, 10.18], [9.15, 8.2, 6.17], [6.66, 3.0, 7.32], [8.46, 9.69, 1.65], [1.98, 6.97, 2.54], [4.78, 10.16, 4.82], [0.74, 1.35, 6.55]], "Ga": [[9.61, 5.39, 5.69], [2.49, 10.09, 3.63], [6.17, 0.68, 6.93], [6.17, 9.13, 3.04], [4.23, 1.9, 3.39], [4.34, 4.03, 7.31], [7.47, 3.74, 5.01], [6.92, 0.98, 4.42], [2.73, 1.79, 8.5], [4.23, 8.29, 0.46], [2.28, 5.76, 0.4], [0.5, 3.06, 8.23], [4.68, 0.34, 9.78], [3.1, 1.7, 5.84], [4.59, 4.49, 0.24], [6.06, 6.44, 3.45], [8.57, 5.66, 3.32], [5.45, 8.6, 8.2], [8.49, 8.88, 3.97], [6.63, 0.96, 1.46]]}}, "density": {"method": "The volume that VASP's r²SCAN gave after the learned potential's quench.", "known_error": "Against 31 measured amorphous metals it was 3% high on average, and its root-mean-square error in a change was 9%.", "g_per_cm3": 8.43}}